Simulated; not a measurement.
{"formula": "TlAg2ScF6", "space_group": "R-3", "property": "relaxed structure and formation energy", "method": {"name": "r²SCAN", "program": "our DFT code", "known_error": "On oxides and halides in our tests, it missed measured formation enthalpies by 0.07 eV per atom and volumes by 1% on average. Its competing phases and elements may have used any of our builds. Put on one zero, their energies agreed within 0.13 meV per atom in nine of ten, but about one magnetic run in fifty ended in another state."}, "notes": ["A learned potential took the relaxation's first steps, and DFT finished it. No distortion of lower symmetry was looked for, except any that an order of spins or orbitals brings, so the crystal may be unstable against one.", "The values with spin–orbit coupling rest on a further run, with no atom moved. All the others leave it out. In our tests on six compounds, our DFT code and VASP differed by 0.01 eV per atom on average in the coupling's effect on the formation energy.", "The hull is built from a list of measured and predicted phases of these elements, in the same method. Most of those were relaxed by a learned potential and then loosely by DFT, which in a few left the potential's cell as it was.", "In our tests the cohesive energies of 22 transition metals missed by 0.4 eV per atom on average, and a compound carries its elements' errors in proportion.", "Without spin–orbit coupling, which lowers free atoms of Tl, Pb, Bi and Po, the cohesive energy is too high.", "Our list of phases has no other structure of this formula, so none was compared.", "r²SCAN puts Cu's and Ag's filled d levels too high, so such a compound's gap is typically 1 to 2 eV too narrow, and can close.", "With spin–orbit coupling a gap in r²SCAN is usually too narrow, so it needn't be nearer the real one than the gap without."], "values": {"formation_energy_eV_per_atom": -2.538, "energy_above_hull_meV_per_atom": 38, "cohesive_energy_eV_per_atom": 4.25, "band_gap_eV": 3.8, "gap_is_direct": false, "least_direct_gap_eV": 3.85, "density_g_per_cm3": 5.7, "volume_Å3_per_atom": 16.87, "magnetic_order": "none", "formation_energy_with_spin_orbit_eV_per_atom": -2.517, "band_gap_with_spin_orbit_eV": 3.58, "least_direct_gap_with_spin_orbit_eV": 3.6, "dimensions_of_bonding": 3, "is_polar": false, "nearest_neighbours_Å": {"Sc–F": 2.02, "Ag–F": 2.33, "Tl–F": 2.73}, "neighbours": {"Tl": "6 F at 2.73 Å [TlF₆ octahedron, angles 81 to 99°]", "Ag": "6 F (3 at 2.33 and 3 at 2.70 Å)", "Sc": "6 F at 2.02 Å [ScF₆ octahedron]", "F": "1 Sc at 2.02 Å, 2 Ag at 2.33 and 2.70 Å and 1 Tl at 2.73 Å"}, "shortest_distances_of_other_pairs_Å": {"Ag–Sc": 3.34, "Tl–Ag": 3.71, "Ag–Ag": 3.99}, "lowest_mixture_of_other_formulas": [{"formula": "TlSc2F7", "space_group": "Cmmm", "share_of_atoms": 0.5, "formation_energy_eV_per_atom": -3.82, "structure_is_from": "Alexandria"}, {"formula": "TlAg2F5", "space_group": "Pnma", "share_of_atoms": 0.215, "formation_energy_eV_per_atom": -1.617, "structure_is_from": "Alexandria"}, {"formula": "Ag2F", "space_group": "P-3m1", "share_of_atoms": 0.208, "formation_energy_eV_per_atom": -0.847, "structure_is_from": "the Materials Project"}, {"formula": "Tl3AgF6", "space_group": "P2_1/c", "share_of_atoms": 0.077, "formation_energy_eV_per_atom": -1.841, "structure_is_from": "Alexandria"}], "energy_above_that_mixture_meV_per_atom": 38}, "structure": {"cell": {"a": 6.252, "c": 14.948}, "sites": [["Tl", "3a", 0, 0, 0], ["Ag", "6c", 0, 0, 0.2763], ["Sc", "3b", 0, 0, 0.5], ["F", "18f", 0.0139, 0.2678, 0.4204]], "relaxed_in": "r²SCAN", "before_relaxation": {"source": "a calculated one from the Alexandria database", "space_group": "R-3", "cell": {"a": 6.338, "c": 15.355}, "sites": [["Tl", "3a", 0, 0, 0], ["Ag", "6c", 0, 0, 0.2777], ["Sc", "3b", 0, 0, 0.5], ["F", "18f", 0.0137, 0.2673, 0.4215]]}}, "notes_on_the_results": {"notes": ["Through its 6 F, Tl shares edges with 6 Ag, and corners with 6 Sc. Through its 6 F, Ag shares a face with 1 Sc, edges with 3 Tl and 3 Ag, and corners with 3 Sc. Through its 6 F, Sc shares faces with 2 Ag, and corners with 6 Tl and 6 Ag.", "The formation energy is relative to hcp Tl, fcc Ag, hcp Sc (ferromagnetic in r²SCAN, unlike the real metal; the moments lower that metal by about 40 meV per Sc atom) and F₂ molecules.", "No moments survive from a start with parallel spins.", "The band gap is indirect, from a point near k = (0.23, 0.2, 0.5) to the zone-boundary point k = (0, 0, 1.5). The least direct gap lies at the zone-boundary point k = (0, 0, 1.5). Here k is in the reciprocal axes of the conventional cell."]}, "run_times": {"relaxation_and_ground_state": ["The learned potential PET-MAD, first guess at the structure, which DFT may not use (10 atoms): 11 s on 4 vCPUs (Intel Xeon).", "Our DFT code, r²SCAN single point, 2 runs (10 atoms): 5 s (50 k-points) and 6 s (4×4×4 k-mesh, spin-polarised) on 4 vCPUs (Intel Xeon).", "Our DFT code, r²SCAN relaxation (10 atoms, 4×4×4 k-mesh, 8 steps): 16 s on 4 vCPUs (Intel Xeon).", "Our DFT code, r²SCAN relaxation (10 atoms, 6×6×6 k-mesh, 2 steps): 8 s on 16 vCPUs (Intel Xeon).", "Our DFT code, r²SCAN single point with band energies, 2 runs (10 atoms, 4×4×4 k-mesh): 11 s (bands at 49 k-points) and 12 s (bands at 81 k-points) on 4 vCPUs (Intel Xeon).", "Our DFT code, r²SCAN+SOC single point with band energies, 2 runs (10 atoms, 50 k-points): 7 s (bands at 10 k-points) and 15 s (with a search for the band edges over many further k-points) on 16 vCPUs (Intel Xeon).", "Together these used 12 vCPU-minutes."]}}